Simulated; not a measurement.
{"formula": "Nb2FeP", "space_group": "P2_1/m", "property": "magnetic ground state among collinear orders", "method": {"name": "r²SCAN", "program": "dft", "known_error": "On metals of V to Ni other than oxides and halides in our tests, it told rightly whether a magnet has a net moment or is an antiferromagnet in 82 of 96, made strong magnets' net moments 14% too large on average, and gave moments to 13 of 22 that have no magnetic order. Its competing phases and elements may have used any of our builds. Put on one zero, their energies agreed within 0.13 meV per atom in nine of ten, but about one magnetic run in fifty ended in another state."}, "notes": ["The moments are spins alone, and a site's is that within a sphere whose radius is about 0.4 of its atom's shortest bond.", "A label such as Nb2 counts that element's sites, in the structure's order.", "r²SCAN puts the magnetic metals Cr, Fe and Co too low in energy beside many of their compounds, so one that has been made can seem unstable, most of all where that element is among its competing phases.", "Plain r²SCAN's moments in the antiferromagnetic metals that we tested were about right where the measured ones are large, but 1 to 2 μB too high where those are about 2 μB or less. Plain r²SCAN also gives moments, small or large, to many metals that have no magnetic order."], "caution": "Some of these results are doubtful; see the notes after them.", "structure": {"cell": {"a": 4.985, "b": 3.574, "c": 7.074, "beta": 110.75}, "sites": [["Nb", "2e", 0.2193, 0.25, 0.4284], ["Nb", "2e", 0.7217, 0.25, 0.9268], ["Fe", "2e", 0.1335, 0.25, 0.795], ["P", "2e", 0.6393, 0.25, 0.2889]], "relaxed_in": "r²SCAN", "starting_structure": "a calculated one from the Alexandria database"}, "values": {"magnetic_order": "antiferromagnetic", "kind_of_order_is_decided_in_this_method": true, "net_moment_μB_per_formula_unit": 0.0, "site_moments_μB": {"Nb2": [0.1, -0.1], "Fe": [1.8, -1.8]}, "list_of_orders": [{"order": "the ground state's order (spins opposed in all of the Fe–Fe pairs at 3.55 Å, all at 4.95 Å and none at 7.02 Å)", "energy_meV_per_magnetic_atom": -86}, {"order": "spins opposed in all of the Fe–Fe pairs at 3.55 Å, all at 4.95 Å and half at 7.02 Å", "energy_meV_per_magnetic_atom": -81}, {"order": "spins opposed in all of the Fe–Fe pairs at 3.55 Å, all at 4.95 Å and all at 7.02 Å", "energy_meV_per_magnetic_atom": -74}, {"order": "spins opposed in all of the Fe–Fe pairs at 3.55 Å, half at 4.95 Å and half at 7.02 Å", "energy_meV_per_magnetic_atom": -66}, {"order": "no moments", "energy_meV_per_magnetic_atom": 0}]}, "ground_state": {"method": "r²SCAN", "program": "dft", "energy_above_hull_meV_per_atom": 117}, "notes_on_the_results": {"notes": ["By their coarse meshes of k-points, the list's energies can be several meV off.", "Spins are opposed in all of the Fe–Fe pairs at 3.57 Å and in half at 4.01 Å. The spins form (1 1 −2) layers 1.0 to 1.4 Å apart, two up and two down.", "This is the lowest state found from 21 collinear starts. The list's distances and energies, per Fe, are from rougher runs with fewer k-points, on the structure relaxed from parallel spins. With the two compared states relaxed and with the full k-points, this state lies 115 meV per Fe below parallel spins. The list leaves out further states, from −65 up."]}}